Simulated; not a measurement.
{"formula": "Bi2O2Se", "space_group": "I4/mmm", "property": "the gap, split-off energies, and Rashba and valley splittings of an insulator", "method": {"name": "a study of the band edges with spin–orbit coupling, starting from the crystal as relaxed in r²SCAN", "program": "dft", "settings": {"functional": "r2SCAN"}, "run_in": "r²SCAN with spin–orbit coupling", "as_run": ["The DFT code calculated the crystal again in r²SCAN with spin–orbit coupling, self-consistently and with no atom moved."], "in_general": "The DFT code finds the band edges self-consistently with spin–orbit coupling, on the ground state's structure. A Rashba or other linear coefficient is half the slope at which the spins' branches part, from where time reversal joins them. In r²SCAN, split-off energies lie typically 5% under the measurements in Carrier and Wei (arXiv:cond-mat/0403409). One giant Rashba splitting matches Sakano's photoemission (arXiv:1205.3005). The gaps are too narrow. The DFT code gives the levels and spins. Our own scripts take their differences and slopes, and take the crystal field out of a split-off energy by Hopfield's model."}, "notes": ["The DFT code calculated the crystal again in r²SCAN with spin–orbit coupling, self-consistently and with no atom moved.", "The crystal has an inversion, which with time reversal keeps every level twofold, so no band's spins are split."], "structure": {"cell": {"a": 3.893, "c": 12.287}, "sites": [["Bi", "4e", 0, 0, 0.3524], ["O", "4d", 0, 0.5, 0.25], ["Se", "2a", 0, 0, 0]], "relaxed_in": "r²SCAN", "starting_structure": "a calculated one from the Materials Project"}, "values": {"band_gap_with_spin–orbit_coupling_in_r²SCAN_in_eV": 0.58, "split-off_energy_of_the_valence_edge_in_r²SCAN_in_eV": null, "spin_splitting_at_the_valence_edge_in_r²SCAN_in_meV": 0, "linear_coefficient_of_the_valence_edge's_spin_splitting_in_r²SCAN_in_eV_Å": 0, "share_of_Rashba's_pattern_in_the_valence_edge's_spins_in_r²SCAN_in_%": 0, "share_of_the_valence_edge's_spins_on_one_axis_in_r²SCAN_in_%": null, "overall_share_of_the_valence_edge's_spins_on_one_axis_in_r²SCAN_in_%": null, "split-off_energy_of_the_conduction_edge_in_r²SCAN_in_eV": null, "spin_splitting_at_the_conduction_edge_in_r²SCAN_in_meV": 0, "linear_coefficient_of_the_conduction_edge's_spin_splitting_in_r²SCAN_in_eV_Å": 0, "share_of_Rashba's_pattern_in_the_conduction_edge's_spins_in_r²SCAN_in_%": 0, "share_of_the_conduction_edge's_spins_on_one_axis_in_r²SCAN_in_%": null, "overall_share_of_the_conduction_edge's_spins_on_one_axis_in_r²SCAN_in_%": null, "valley_splitting_of_the_valence_edge_in_r²SCAN_in_meV": 0}, "notes_on_the_results": {"notes": ["Band gap with the coupling: 0.58 eV, indirect, from the zone-boundary point k = (0.5, 0, 0.5) to Γ, against 0.84 eV without it. Here k is in the reciprocal axes of the conventional cell.", "Without the coupling, neither edge is a threefold level that lies clear of the other bands, so no split-off energy is given."]}, "run_times": {"this_calculation": ["r²SCAN+SOC single point with band energies (5 atoms, 147 k-points, with a search for the band edges over many further k-points): 12 s on 16 vCPUs (AMD EPYC)."]}}